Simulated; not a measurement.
{"formula": "Y4CSe", "space_group": "C2/c", "property": "electric field gradients and quadrupole couplings", "method": {"name": "r²SCAN", "program": "dft", "known_error": "These runs use the DFT code's usual PAW data, as the ground state did."}, "notes": ["The gradients are for atoms at rest. Vzz is the tensor's principal value of largest size. A site's number counts its element's sites in the structure's order.", "The gradients are those of the magnetic state, whose order, uneven filling of the orbitals or slight distortion can give a site a gradient or an asymmetry that the structure's symmetry forbids. Where it makes a site's atoms differ, the largest is given."], "caution": "Some of these results are doubtful; see the notes after them.", "structure": {"cell": {"a": 7.738, "b": 14.916, "c": 6.488, "beta": 124.35}, "sites": [["Y", "8f", 0.2079, 0.1853, 0.2365], ["Y", "8f", 0.2139, 0.0585, 0.7119], ["C", "4e", 0, 0.0633, 0.25], ["Se", "4e", 0, 0.5709, 0.25]], "relaxed_in": "r²SCAN", "starting_structure": "a calculated one from the Alexandria database"}, "values": {"sites": {"Y1": {"Vzz_1e21_V_per_m2": -6.18, "asymmetry": 0.97}, "Y2": {"Vzz_1e21_V_per_m2": -6.29, "asymmetry": 0.91}, "C": {"Vzz_1e21_V_per_m2": -0.41, "asymmetry": 0.25, "Vzz_axis": "at 80° to its shortest bond (to Y)"}, "Se": {"Vzz_1e21_V_per_m2": -1.98, "asymmetry": 0.96}}}, "ground_state": {"method": "r²SCAN", "program": "dft", "energy_above_hull_meV_per_atom": 76, "magnetic_order": "antiferromagnetic", "kind_of_order_is_decided_in_this_method": false}, "notes_on_the_results": {"notes": ["By Löwdin's projections in the DFT code, C's p orbital along the axis of Vzz holds 1.18 electrons, and the two across it 1.16 each on average. These counts move charge from anions to cations, so they compare only between sites with like neighbours, and to about 0.03 electron. In our tests an imbalance of under 0.2 electron followed the gradient poorly.", "At Y1, Y2 and Se, a coarser mesh of k-points may change the gradient by up to a quarter, or by 0.04 × 10²¹ V/m² where it is small.", "Where the asymmetry is near 1, Vzz's sign and axis say little.", "The remaining notes are on the crystal's structure and ground state.", "The magnetic order is undecided, since the lowest states are too close to rank with confidence. Only some starts reach its moments, and DFT often gives such a metal moments that the real one lacks, so this one's may not be real."]}, "run_times": {"this_property": ["r²SCAN single point with electric field gradients (12 atoms, 660 k-points, spin-polarised): 4.2 min on 16 vCPUs (Intel Xeon).", "r²SCAN single point with electric field gradients on a coarser k-mesh as a check (12 atoms, 320 k-points, spin-polarised): 1.9 min on 16 vCPUs (Intel Xeon).", "r²SCAN single point, 2 runs (12 atoms, 320 k-points, spin-polarised): 2.7 to 4.8 min each on 16 vCPUs (AMD EPYC).", "Together these used 3.6 vCPU-hours."]}}